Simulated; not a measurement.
{"formula": "Tm(HCO2)3", "space_group": "R3m", "property": "Seebeck coefficient against doping and temperature", "of": {"carriers": "holes"}, "method": {"name": "Boltzmann equation at a constant relaxation time, on HSE06's bands without spin–orbit coupling, as our own script fitted them to its levels and r²SCAN's", "program": "Our DFT code and BoltzTraP2 26.3.1", "known_error": "In our only tests with gaps over 1 eV in r²SCAN, on three oxides and TiCoSb, whose gaps reach 2.2 eV, it fell short of all 14 measured coefficients, typically by a third. Those tests were with spin–orbit coupling."}, "notes": ["BoltzTraP2 interpolated the bands from 166 k-points that symmetry leaves distinct, and misses further points near the edges by about 1 meV.", "Each mass is that of one parabolic band with as many holes and the same conductivity or Seebeck coefficient.", "While one sign of carrier conducts, the coefficient depends on how the relaxation time changes with energy, and not on its length. The second set of values has scattering in proportion to the density of states, which in doped crystals missed measurements by more, nearly always falling short, and sometimes had the wrong sign.", "Doping only moves the Fermi level in the static crystal's bands, which is crude at 10²¹ per cm³. Phonon drag and polarons are left out, and whether the crystal can be so doped or so heated isn't calculated.", "The remaining notes are on the crystal's structure and ground state.", "Tm is calculated as trivalent, with its 4f electrons held in the core, so their moment and levels are left out. Its PAW file is pslibrary's, regenerated with an added f projector that was set by agreement with VASP.", "Tm's empty 4f level may really lie below the conduction band, and narrow the gap.", "The gap in r²SCAN is usually too narrow, unless a real 4f level lies inside it."], "caution": "Some of these results are doubtful; see the notes after them.", "values": {"net_doping_per_cm3": [1e+18, 1e+19, 1e+20, 1e+21], "seebeck_coefficient_microvolt_per_K": {"300 K": [783, 585, 386, 188], "600 K": [832, 633, 435, 235], "900 K": [857, 658, 460, 260]}, "seebeck_coefficient_with_scattering_by_density_of_states_microvolt_per_K": {"300 K": [784, 586, 389, 198], "600 K": [844, 646, 448, 249], "900 K": [870, 672, 473, 273]}, "seebeck_coefficient_by_axis_microvolt_per_K": {"a": {"300 K": [768, 570, 371, 174], "600 K": [831, 633, 434, 237], "900 K": [865, 667, 468, 270]}, "c": {"300 K": [784, 586, 387, 189], "600 K": [832, 633, 435, 235], "900 K": [856, 658, 459, 259]}}, "conductivity_over_relaxation_time_1e18_per_ohm_m_s": {"300 K": [0.014, 0.14, 1.4, 14], "600 K": [0.014, 0.14, 1.4, 14], "900 K": [0.014, 0.14, 1.4, 14]}, "conductivity_over_relaxation_time_by_axis_1e18_per_ohm_m_s": {"a": {"300 K": [0.00098, 0.0098, 0.097, 0.92], "600 K": [0.00089, 0.0089, 0.089, 0.88], "900 K": [0.00089, 0.0089, 0.089, 0.89]}, "c": {"300 K": [0.041, 0.41, 4.1, 41], "600 K": [0.041, 0.41, 4.1, 40], "900 K": [0.04, 0.4, 4.0, 40]}}, "fermi_level_below_the_valence_band_top_eV": {"300 K": [-0.18, -0.12, -0.06, 0.01], "600 K": [-0.4, -0.28, -0.16, -0.03], "900 K": [-0.62, -0.45, -0.27, -0.08]}, "conductivity_mass_in_electron_masses": {"300 K": [2.0, 2.0, 2.0, 2.0], "600 K": [2.0, 2.0, 2.0, 2.0], "900 K": [2.0, 2.0, 2.0, 2.0]}, "seebeck_mass_in_electron_masses": {"300 K": [9.4, 9.4, 9.4, 8.6], "600 K": [6.9, 6.9, 6.8, 6.5], "900 K": [5.6, 5.6, 5.5, 5.3]}, "highest_power_factor_over_relaxation_time_1e10_W_per_m_K2_s": {"300 K": 50, "600 K": 78, "900 K": 93}, "doping_at_that_power_factor_per_cm3": {"300 K": 1e+21, "600 K": 1e+21, "900 K": 1e+21}, "seebeck_coefficient_at_that_power_factor_microvolt_per_K": {"300 K": 188, "600 K": 235, "900 K": 260}, "gap_of_these_bands_eV": 5.8}, "structure": {"cell": {"a": 10.248, "c": 3.908}, "sites": [["Tm", "3a", 0, 0, 0], ["H", "9b", 0.1613, 0.8387, 0.4809], ["C", "9b", 0.1794, 0.8206, 0.2134], ["O", "9b", 0.1302, 0.8698, 0.9833], ["O", "9b", 0.2497, 0.7503, 0.159]], "relaxed_in": "r²SCAN", "starting_structure": "a calculated one from the Materials Project"}, "ground_state": {"method": "r²SCAN", "program": "our DFT code", "energy_above_hull_meV_per_atom": 132, "magnetic_order_without_4f_moments": "none"}, "notes_on_the_results": {"notes": ["The bands are r²SCAN's, corrected by a fit to HSE06's own levels at 60 k-points. Near the edges the fit misses a point that is left out of it by about 2 meV, on average.", "The bands have a gap of 5.80 eV, against a gap of 4.49 eV in r²SCAN. The 4f electrons of Tm are held in the core. That leaves out their moments, which would scatter the carriers, and their levels, which may lie in the gap and trap them.", "Within 0.3 eV of their top, the valence bands have maxima at the zone-boundary point k = (0, 1, 0.5) (one valley, shared by 2 bands). Here k is in the reciprocal axes of the conventional cell. Valleys with a barrier of under 15 meV between them count as one.", "These bands leave out spin–orbit coupling, which our DFT code can't give with the PAW files that we made to hold 4f in the core. It would change the coefficient wherever it splits or moves a band's edge, and may well split the holes', which several bands share. In VASP's r²SCAN, the bands have a gap of 4.47 eV with it, and a gap of 4.48 eV without.", "The values without an axis are for grains of all orientations side by side. It can conduct under 5% as well in the plane of a and b as it does at best, so the coefficient there is of little use.", "The highest power factor is sought among the dopings of 10¹⁷ to 10²¹ per cm³ that give the coefficient the carriers' own sign, and leave the Fermi level within 0.5 eV of the gap. At 300, 600 and 900 K it is still rising at one of those limits."]}, "run_times": {"this_property": ["Our DFT code, r²SCAN single point with band energies, 4 runs (13 atoms, 112 k-points): from 7 s (bands at 12 k-points) to 14 s (bands at 133 k-points) on 4 vCPUs (Intel Xeon), summing to 39 s.", "Gaussian-process model of a hybrid's correction to the bands, 3 runs: 1 to 2 s each on 4 vCPUs (AMD EPYC), summing to 4 s.", "Our DFT code, HSE06 single point with band energies, 2 runs (13 atoms, 54 k-points, light settings): 77 s (bands at 20 k-points) and 2.8 min (bands at 28 k-points) on 16 vCPUs.", "BoltzTraP2, band interpolation and Boltzmann transport (13 atoms, 9 bands, 166 irreducible k-points): 5 s on 4 vCPUs (AMD EPYC).", "BoltzTraP2, band interpolation and search for valleys (13 atoms, 9 bands, 166 irreducible k-points): 5 s on 4 vCPUs (AMD EPYC).", "Together these used 68 vCPU-minutes."]}}